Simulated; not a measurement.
{"formula": "CaPH", "space_group": "P2_1/m", "property": "spin–orbit splittings at the band edges", "method": {"name": "r²SCAN with spin–orbit coupling", "program": "dft", "known_error": "In our tests on 11 semiconductors with no atom heavier than tellurium, r²SCAN's split-off energies were typically 5% under the measured ones (in Carrier and Wei, arXiv:cond-mat/0403409), while its gaps are usually too narrow, and its spin splittings have had only one test against measurement (Sakano et al., arXiv:1205.3005)."}, "notes": ["The bands, and so the gap, were made self-consistent with spin–orbit coupling, with no atom moved.", "The crystal has an inversion, which with time reversal keeps every level twofold, so no band's spins are split.", "Coordinates of k are in the reciprocal axes of the conventional cell."], "values": {"r²SCAN_gap_without_the_coupling_eV": 0.84, "r²SCAN_gap_with_the_coupling_eV": 0.82, "valence_top_at": "Γ", "conduction_bottom_at": "near k = (0.5, 0.44, 0)", "valence_spin_splitting_meV": 0, "valence_spin_splitting_coefficient_α_eV_Å": 0, "conduction_spin_splitting_meV": 0, "conduction_spin_splitting_coefficient_α_eV_Å": 0}, "structure": {"cell": {"a": 4.056, "b": 4.418, "c": 5.989, "beta": 97.14}, "sites": [["Ca", "2e", 0.2473, 0.25, 0.2484], ["P", "2e", 0.263, 0.25, 0.7575], ["H", "2e", 0.9574, 0.25, 0.6074]], "relaxed_in": "r²SCAN", "starting_structure": "a calculated one from the Alexandria database"}, "ground_state": {"method": "r²SCAN", "program": "dft", "energy_above_hull_meV_per_atom": 0, "magnetic_order": "none"}, "notes_on_the_results": {"notes": ["Without the coupling, neither edge is a threefold level that lies clear of the other bands, so no split-off energy is given.", "The remaining notes are on the crystal's structure and ground state.", "At its size, the gap in r²SCAN is typically 20 to 40% too narrow, by our tests, and can be under half the real one."]}, "run_times": {"this_property": ["r²SCAN+SOC single point with band energies (6 atoms, 126 k-points, with a search for the band edges over many further k-points): 9 s on 16 vCPUs (Intel Xeon)."]}}